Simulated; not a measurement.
{"formula": "CsRbLiI3", "space_group": "Cmcm", "property": "orbital make-up of the electronic states", "method": {"name": "r²SCAN+rVV10, with Löwdin's projections of the states", "program": "our DFT code", "known_error": "In our tests on 61 crystals, our DFT code and VASP agreed within 0.05 eV on a centre and 1 point on a share nine times in ten, but another choice of orbitals often changes a share by 10 to 60% of itself, and typically moves a centre by 0.1 eV, or by 0.3 for an early metal's d and 0.7 for a metal's p."}, "notes": ["Our DFT code projects the states on free atoms' orbitals, made orthogonal by Löwdin's method, and our own script averages over energy, so counts and shares are approximate.", "A shell's centre is the mean energy of the middle 80% of its filled states, over all its element's atoms, and its marks are the means around their 10% and 90% points. Its count includes its share of the bonds, so a formally empty shell has one too.", "Energies are from the valence-band top, and states are counted down to −17 eV. A shell may have gaps between its marks, so its centre is a mean and needn't be a level. Weight in a distant band can pull a mark far out, and the centre too.", "The shares of the highest filled and the lowest empty state are means over any states that are degenerate with them. Those within 0.3 eV can differ, since a flatter band nearby can outweigh that state.", "The empty d shell of Cs isn't projected on, so the other atoms' shares take in part of that weight.", "These states are calculated without spin–orbit coupling, which would split Cs 5p, I 5p and Rb 4p.", "The remaining notes are on the crystal's structure and ground state.", "The gap of a halide in r²SCAN+rVV10 is typically 25 to 35% too narrow, by our tests.", "With spin–orbit coupling a gap in r²SCAN+rVV10 is usually too narrow, so it needn't be nearer the real one than the gap without."], "caution": "Some of these results are doubtful; see the notes after them.", "structure": {"cell": {"a": 4.593, "b": 25.768, "c": 8.443}, "sites": [["Cs", "4c", 0, 0.1739, 0.25], ["Rb", "4c", 0, 0.9951, 0.25], ["Li", "4c", 0, 0.3522, 0.25], ["I", "4c", 0, 0.7921, 0.25], ["I", "8f", 0, 0.4176, 0.5056]], "relaxed_in": "r²SCAN+rVV10", "starting_structure": "a calculated one, made by putting other elements into a structure from the Materials Project or the Crystallography Open Database and relaxing it with the learned potential PET-OMat"}, "values": {"filled_shells": {"Cs 5p": {"electrons_per_atom": 6.0, "centre_eV": -7.33, "lower_mark_eV": -7.5, "upper_mark_eV": -7.3}, "Rb 4p": {"electrons_per_atom": 6.0, "centre_eV": -9.98, "lower_mark_eV": -10.2, "upper_mark_eV": -9.9}, "I 5p": {"electrons_per_atom": 5.7, "centre_eV": -0.95, "lower_mark_eV": -1.7, "upper_mark_eV": -0.3}}, "shares_within_0.3_eV_of_the_valence_band_top_percent": {"I 5p": 99, "the rest": 1}, "shares_within_0.3_eV_of_the_conduction_band_bottom_percent": {"I 5p": 2, "the rest": 98}, "shares_of_the_highest_filled_state_percent": {"I 5p": 99, "the rest": 1}, "shares_of_the_lowest_empty_state_percent": {"the rest": 100}}, "ground_state": {"method": "r²SCAN+rVV10", "program": "our DFT code", "energy_above_hull_meV_per_atom": 6, "magnetic_order": "none"}, "notes_on_the_results": {"notes": ["The highest energy at which Cs 5p holds most of the states is −7.21 eV, and the next band begins 5.00 eV above that. The highest energy at which Rb 4p holds most of the states is −9.86 eV, and the next band begins 2.30 eV above that.", "The rest of the states lies in shells that aren't named, such as most elements' outer s, or in no orbital, as between the atoms. At the conduction-band bottom it is so large that the named shells are a poor description. Most metals' empty p shells aren't projected on, so their neighbours' counts and shares take in part of that weight."]}, "run_times": {"this_property": ["Our DFT code, r²SCAN+rVV10 single point with density of states (12 atoms, 108 k-points, 1,008-point k-mesh for the density of states): 92 s on 16 vCPUs (Intel Xeon)."]}}